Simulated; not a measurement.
{"formula": "Yb(NH2)2", "space_group": "I4_1/amd", "property": "plasma frequency and Fermi velocity", "method": {"name": "r²SCAN", "program": "The DFT code and BoltzTraP2 26.3.1", "known_error": "In our tests on 28 metals, its plasma frequencies missed the measured ones by 13% in the median and were mostly too high, most of all in the magnets Fe and FeSn, at 1.7 and 2.6 times the measured."}, "notes": ["BoltzTraP2 interpolated the bands from 905 irreducible k-points. The sums over the Fermi surface are at 300 K, without spin–orbit coupling. The plasma frequency is Drude's, unscreened. All electrons are taken to have one mean free path λ, which isn't calculated. Correlations that make electrons heavier are left out.", "These are the figures of the magnetic order that is given, and can change much with that order.", "The remaining notes are on the crystal's structure and ground state.", "r²SCAN binds trivalent Yb too weakly, by about 0.6 eV for each Yb atom beyond its usual error, and divalent YbCl₂ by 0.4, in our tests against measurement."], "caution": "Some of these results are doubtful; see the notes after them.", "structure": {"origin_choice": 2, "cell": {"a": 5.083, "c": 10.605}, "sites": [["Yb", "4a", 0, 0.75, 0.125], ["N", "8e", 0, 0.25, 0.1059], ["H", "16h", 0, 0.0908, 0.5845]], "relaxed_in": "r²SCAN", "starting_structure": "a measured one from the Crystallography Open Database"}, "values": {"plasma_frequency_eV": 1.43, "rms_fermi_velocity_1e5_m_per_s": 1.35, "resistivity_times_mean_free_path_1e-16_ohm_m2": 74.1, "lowest_plasma_frequency_eV": 1.33, "highest_plasma_frequency_eV": 1.48, "resistivity_times_mean_free_path_along_best_axis_1e-16_ohm_m2": 69.0, "resistivity_times_mean_free_path_along_worst_axis_1e-16_ohm_m2": 87.0, "spin_polarisation_of_current_percent": 60}, "ground_state": {"method": "r²SCAN", "program": "dft", "energy_above_hull_meV_per_atom": 15, "magnetic_order": "ferromagnetic", "kind_of_order_is_decided_in_this_method": false}, "notes_on_the_results": {"notes": ["The plasma frequency is 1.48 eV in the ab plane and 1.33 along c, with a root mean square of 1.43.", "The resistivity times λ is 69.0 × 10⁻¹⁶ Ω m² in the ab plane and 87.0 along c, with a harmonic mean of 74.1.", "The mean plasma frequency is 1.28 eV for the majority spin and 0.64 eV for the minority spin, which add in squares. In these sums the two spins have 0.02 and 0.40 states per eV and atom, with root-mean-square velocities of 5.62 and 0.62 × 10⁵ m/s. With one relaxation time, the current's spin polarisation is 60%, in favour of the majority spin.", "r²SCAN puts ytterbium's filled 4f states too high, so the real crystal may be a semiconductor, with no Fermi surface.", "The remaining notes are on the crystal's structure and ground state.", "The magnetic order is undecided, since no order with opposed spins was tried. DFT often gives a metal weak moments that the real one lacks, so this one's may not be real.", "r²SCAN puts ytterbium's filled 4f states too high, which often closes a gap, and then makes its magnetic order unreliable. In that functional the crystal's electrons nearly fill whole bands, so the real one may well be a semiconductor.", "Spin–orbit coupling takes the ground state's density of states at the Fermi level from 0.40 to 0.63 per eV per atom. So large a change may come from a sharp peak, and is then unreliable.", "Its moment on Yb probably comes from its 4f states lying too high, since divalent Yb has none."]}, "run_times": {"this_property": ["r²SCAN single point with band energies, 7 runs (14 atoms, 600 k-points, spin-polarised): from 16 s (bands at 320 k-points) to 45 s (bands at 905 k-points) on 16 vCPUs (AMD EPYC), summing to 3.0 min.", "BoltzTraP2, band interpolation and Boltzmann transport, 4 runs (14 atoms, 29 bands): from 21 s (66 irreducible k-points) to 34 s (905 irreducible k-points) on 4 vCPUs (AMD EPYC), summing to 98 s.", "Together these used 55 vCPU-minutes."]}}